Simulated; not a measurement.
{"material": "amorphous Ti₀.₆Si₀.₄O₁.₄₅N₀.₃₆ on GaN", "family": "amorphous insulators on GaN and silicon carbide", "design": {"channel": "GaN", "host": "Ti", "guest": "Si", "share": 0.4, "nitrogen": 0.2}, "what": "one cell of amorphous Ti₀.₆Si₀.₄O₁.₄₅N₀.₃₆", "formula": "Ti24N14O59Si16", "method": "Quenched from the melt with the learned potential PET-MAD, which also gave the vibrations, and relaxed with its cell in r²SCAN (our DFT code). The gap with vibrations is from one snapshot, so its difference from the gap at rest is noisy. A gap is at Γ. It passes over one filled level for every 20 anions, and up to as many empty ones that are spread over fewer than ten atoms. The optical permittivity is from r²SCAN in VASP.", "check_against_measurements": {"summary": "Barriers for holes were compared with 18 photoemission values from three groups, mostly of simple oxides on GaN. A change of insulator within one group's values was 0.63 eV off, against 1.03 eV for predicting no change, but among the metal oxides alone it was hardly better than predicting no change. Barriers for electrons failed the same check (1.6 eV off, no better than no change), and oxynitrides, the interface's own dipole and the other properties are unchecked.", "properties": {"barrier for holes": {"bar": "missed, with an error in a change of 0.63 eV, where 0.5 was allowed and predicting no change gives 1.03", "least_change_taken_as_resolved": "0.65 eV"}}, "failed": {"barrier for electrons": "an error in a change of 1.63 eV, against a bar of 0.50 and 1.60 for predicting no change"}}, "known_limit": "Against 12 measured cases on GaN and SiC, ten of this method's conduction edges were within about 0.8 eV, as often high as low. MgO's was about 3 eV too low, and that of an oxide of Al and Ti 1.5 eV too high. So a change in the barrier for electrons between insulators was no better than predicting none.", "caveats": ["By our own rule, a cell is partly crystallised if its cations' strongest Bragg peak is over half a perfect crystal's. Glassy ones have 0.15 to 0.4 of it, and some lie between.", "The hybrid's gaps of these glasses can miss those of real films by about 2 eV either way. Silica's is 9.9 eV against a measured 8.9 (Afanas'ev and Stesmans, 2000), and MgO's barriers on GaN are 2.3 eV for holes and 0.1 for electrons, against a measured 1.2 and 2.8 (Supardan and colleagues, 2019)."], "quench_ps": 13.8, "partly_crystallised": false, "density_g_cm3": 2.928, "optical_permittivity_zz": 3.927, "gap_ev": {"r2scan": 2.947, "hse06": 4.011, "dielectric_dependent_pbe0": 4.818, "dielectric_dependent_pbe0_with_vibrations": 4.51}, "cations": {"Si": {"anions_around": 4.0, "median_bond_angstrom": 1.654}, "Ti": {"anions_around": 4.958, "median_bond_angstrom": 1.938}}, "largest_force_left_ev_angstrom": 0.029, "structure_from_learned_potential": {"lattice_angstrom": [[11.573, 0.0, 0.0], [0.0, 11.573, 0.0], [0.0, 0.0, 11.573]], "sites_fractional": [["O", 0.0753, 0.8074, 0.7468], ["O", 0.1304, 0.7418, 0.9555], ["O", 0.4843, 0.1462, 0.3139], ["O", 0.2699, 0.8907, 0.572], ["Ti", 0.9567, 0.8633, 0.3939], ["Ti", 0.8079, 0.8129, 0.583], ["Si", 0.2892, 0.3258, 0.8182], ["Ti", 0.8767, 0.4207, 0.965], ["O", 0.1898, 0.6695, 0.5875], ["O", 0.8644, 0.1912, 0.5506], ["N", 0.0691, 0.1779, 0.4109], ["Ti", 0.3942, 0.567, 0.7473], ["O", 0.883, 0.5945, 0.9451], ["N", 0.0489, 0.5867, 0.111], ["O", 0.9528, 0.4003, 0.6383], ["Ti", 0.0423, 0.6031, 0.9329], ["Si", 0.5224, 0.8134, 0.6434], ["O", 0.3679, 0.2658, 0.7205], ["O", 0.2075, 0.1426, 0.1439], ["Si", 0.9644, 0.2987, 0.2081], ["O", 0.4247, 0.0963, 0.0713], ["Si", 0.9269, 0.1967, 0.4256], ["O", 0.7218, 0.1485, 0.2101], ["Ti", 0.2731, 0.758, 0.0314], ["O", 0.8088, 0.5449, 0.3129], ["O", 0.2593, 0.1035, 0.3527], ["Ti", 0.0457, 0.6881, 0.6589], ["O", 0.3054, 0.4665, 0.8265], ["O", 0.4909, 0.8764, 0.966], ["O", 0.581, 0.6312, 0.0719], ["O", 0.887, 0.6283, 0.6018], ["N", 0.6634, 0.1225, 0.4486], ["O", 0.5009, 0.338, 0.4486], ["Si", 0.2031, 0.1756, 0.4675], ["O", 0.0626, 0.947, 0.3114], ["N", 0.7023, 0.7556, 0.9463], ["N", 0.9883, 0.7156, 0.3307], ["O", 0.7175, 0.4686, 0.7408], ["O", 0.8716, 0.0743, 0.3662], ["Ti", 0.6231, 0.8461, 0.3915], ["Ti", 0.4921, 0.6362, 0.2091], ["Ti", 0.6597, 0.1114, 0.8361], ["O", 0.9843, 0.1619, 0.1871], ["Ti", 0.4, 0.9922, 0.9438], ["O", 0.4092, 0.7224, 0.6213], ["O", 0.6248, 0.7811, 0.5524], ["O", 0.4351, 0.1361, 0.5446], ["O", 0.2902, 0.7451, 0.3993], ["Ti", 0.7014, 0.2689, 0.1192], ["O", 0.4149, 0.4728, 0.6286], ["Ti", 0.824, 0.4853, 0.6221], ["Si", 0.0146, 0.7066, 0.1842], ["Ti", 0.3579, 0.1352, 0.2166], ["O", 0.5058, 0.9496, 0.42], ["N", 0.8925, 0.3161, 0.3399], ["O", 0.2126, 0.1058, 0.5871], ["O", 0.3622, 0.6996, 0.9108], ["Ti", 0.0323, 0.4011, 0.7757], ["Si", 0.7803, 0.4135, 0.3588], ["O", 0.6756, 0.3701, 0.2746], ["Ti", 0.5049, 0.3584, 0.2902], ["Ti", 0.7543, 0.6476, 0.0399], ["O", 0.5732, 0.7307, 0.3087], ["Si", 0.7355, 0.0731, 0.3267], ["O", 0.8863, 0.3359, 0.8447], ["N", 0.0596, 0.5661, 0.7719], ["O", 0.9768, 0.8243, 0.5407], ["Ti", 0.147, 0.9, 0.8624], ["O", 0.7115, 0.4711, 0.9708], ["N", 0.4601, 0.5019, 0.2772], ["O", 0.2943, 0.9892, 0.8008], ["Ti", 0.3315, 0.0173, 0.6448], ["Si", 0.2474, 0.7001, 0.2728], ["O", 0.2658, 0.9125, 0.0044], ["O", 0.0392, 0.4374, 0.9478], ["Si", 0.7511, 0.1058, 0.5703], ["O", 0.7174, 0.9701, 0.8518], ["N", 0.7819, 0.9613, 0.5711], ["O", 0.6925, 0.1547, 0.6886], ["O", 0.7513, 0.43, 0.4932], ["Ti", 0.3995, 0.3193, 0.5663], ["Si", 0.6296, 0.4649, 0.8497], ["Ti", 0.5292, 0.709, 0.9334], ["Si", 0.2865, 0.757, 0.5403], ["Si", 0.8457, 0.6783, 0.3052], ["Si", 0.7119, 0.834, 0.8257], ["O", 0.5458, 0.3521, 0.8658], ["O", 0.3504, 0.2928, 0.2108], ["N", 0.0955, 0.3608, 0.1898], ["O", 0.8096, 0.7901, 0.7406], ["Si", 0.144, 0.4992, 0.1754], ["O", 0.3183, 0.276, 0.9503], ["N", 0.5343, 0.5766, 0.8327], ["Ti", 0.2352, 0.3091, 0.0988], ["N", 0.857, 0.7152, 0.1591], ["N", 0.3529, 0.7122, 0.1712], ["O", 0.1547, 0.305, 0.7838], ["O", 0.5021, 0.1047, 0.862], ["Si", 0.5184, 0.0907, 0.4405], ["O", 0.1959, 0.5688, 0.2878], ["O", 0.5438, 0.3066, 0.1158], ["O", 0.0489, 0.989, 0.9047], ["O", 0.7017, 0.9432, 0.2926], ["Ti", 0.5091, 0.2389, 0.973], ["O", 0.1483, 0.7716, 0.1896], ["O", 0.7919, 0.7715, 0.4007], ["Ti", 0.102, 0.0918, 0.2678], ["O", 0.4785, 0.9431, 0.6495], ["O", 0.8629, 0.3398, 0.1105], ["O", 0.5818, 0.7944, 0.7715], ["O", 0.2645, 0.3009, 0.4878], ["O", 0.2531, 0.4661, 0.0886], ["N", 0.6736, 0.2005, 0.9745]]}, "structure_after_r2scan": {"lattice_angstrom": [[11.607, -0.266, -0.226], [-0.266, 11.689, -0.176], [-0.226, -0.176, 11.458]], "sites_fractional": [["O", 0.0835, 0.7893, 0.7432], ["O", 0.1323, 0.7389, 0.9653], ["O", 0.4685, 0.1133, 0.3069], ["O", 0.2679, 0.8718, 0.595], ["Ti", 0.9558, 0.8725, 0.3813], ["Ti", 0.8227, 0.8402, 0.5896], ["Si", 0.282, 0.325, 0.8095], ["Ti", 0.8575, 0.4221, 0.9616], ["O", 0.2245, 0.6413, 0.6192], ["O", 0.8631, 0.1982, 0.5454], ["N", 0.0623, 0.1698, 0.4032], ["Ti", 0.3903, 0.5581, 0.7188], ["O", 0.8828, 0.5975, 0.9501], ["N", 0.0518, 0.5841, 0.123], ["O", 0.9475, 0.4077, 0.6434], ["Ti", 0.0398, 0.5992, 0.9507], ["Si", 0.5367, 0.82, 0.6476], ["O", 0.354, 0.258, 0.714], ["O", 0.1942, 0.1459, 0.1282], ["Si", 0.9594, 0.3026, 0.2041], ["O", 0.4177, 0.1025, 0.0628], ["Si", 0.9237, 0.1978, 0.4204], ["O", 0.7023, 0.1396, 0.2004], ["Ti", 0.2756, 0.7594, 0.0503], ["O", 0.8098, 0.5448, 0.3197], ["O", 0.2431, 0.0933, 0.3357], ["Ti", 0.0632, 0.6562, 0.6719], ["O", 0.3035, 0.4641, 0.8057], ["O", 0.4998, 0.8872, 0.9554], ["O", 0.5871, 0.6476, 0.0701], ["O", 0.9061, 0.633, 0.6056], ["N", 0.6565, 0.1215, 0.442], ["O", 0.4931, 0.3257, 0.4349], ["Si", 0.1973, 0.1578, 0.4571], ["O", 0.0387, 0.9484, 0.2713], ["N", 0.7173, 0.7703, 0.9528], ["N", 0.9951, 0.7141, 0.3495], ["O", 0.7138, 0.4885, 0.7376], ["O", 0.8601, 0.0783, 0.3572], ["Ti", 0.6266, 0.8423, 0.3968], ["Ti", 0.4957, 0.6375, 0.2038], ["Ti", 0.6588, 0.1177, 0.8313], ["O", 0.9664, 0.1664, 0.1759], ["Ti", 0.4031, 0.9942, 0.9385], ["O", 0.4281, 0.7211, 0.6232], ["O", 0.6364, 0.788, 0.558], ["O", 0.437, 0.126, 0.5422], ["O", 0.2929, 0.7372, 0.4191], ["Ti", 0.6951, 0.267, 0.1213], ["O", 0.4279, 0.4566, 0.6171], ["Ti", 0.8259, 0.495, 0.6259], ["Si", 0.0204, 0.7024, 0.2018], ["Ti", 0.3471, 0.1283, 0.2048], ["O", 0.5055, 0.9345, 0.429], ["N", 0.8943, 0.3192, 0.339], ["O", 0.2152, 0.0826, 0.5715], ["O", 0.3723, 0.7021, 0.9477], ["Ti", 0.0225, 0.393, 0.7872], ["Si", 0.7843, 0.4127, 0.3603], ["O", 0.6758, 0.3659, 0.2746], ["Ti", 0.5036, 0.3604, 0.2799], ["Ti", 0.7568, 0.6577, 0.0413], ["O", 0.5824, 0.7172, 0.3175], ["Si", 0.7233, 0.0706, 0.3189], ["O", 0.8668, 0.3377, 0.8377], ["N", 0.0689, 0.5546, 0.7906], ["O", 0.9755, 0.8805, 0.5311], ["Ti", 0.1509, 0.8888, 0.8682], ["O", 0.7029, 0.49, 0.9655], ["N", 0.4674, 0.5017, 0.267], ["O", 0.2911, 0.9881, 0.8038], ["Ti", 0.3324, 0.0093, 0.6477], ["Si", 0.2537, 0.6952, 0.2879], ["O", 0.2764, 0.9097, 0.0086], ["O", 0.022, 0.4318, 0.9564], ["Si", 0.7465, 0.1167, 0.5678], ["O", 0.7259, 0.9862, 0.8595], ["N", 0.7737, 0.9765, 0.5792], ["O", 0.6887, 0.1673, 0.6854], ["O", 0.7541, 0.429, 0.4952], ["Ti", 0.4028, 0.2984, 0.5577], ["Si", 0.6211, 0.4841, 0.8408], ["Ti", 0.5344, 0.7223, 0.9299], ["Si", 0.2979, 0.7438, 0.5595], ["Si", 0.8517, 0.6769, 0.3163], ["Si", 0.7284, 0.8497, 0.8342], ["O", 0.5395, 0.3664, 0.8534], ["O", 0.3504, 0.2864, 0.2073], ["N", 0.0948, 0.3573, 0.1881], ["O", 0.8251, 0.8134, 0.7477], ["Si", 0.1463, 0.4944, 0.1805], ["O", 0.3187, 0.2852, 0.9447], ["N", 0.5254, 0.59, 0.8237], ["Ti", 0.2333, 0.3074, 0.0926], ["N", 0.8668, 0.7133, 0.1699], ["N", 0.3581, 0.716, 0.1918], ["O", 0.1432, 0.2996, 0.7888], ["O", 0.5007, 0.1135, 0.8546], ["Si", 0.5135, 0.0758, 0.4369], ["O", 0.2032, 0.5632, 0.2971], ["O", 0.5418, 0.3103, 0.107], ["O", 0.0517, 0.9719, 0.9076], ["O", 0.6903, 0.9378, 0.2895], ["Ti", 0.5063, 0.2536, 0.9547], ["O", 0.1557, 0.7674, 0.2087], ["O", 0.7984, 0.778, 0.4031], ["Ti", 0.0857, 0.0941, 0.247], ["O", 0.4811, 0.9424, 0.6599], ["O", 0.8546, 0.3468, 0.1106], ["O", 0.5983, 0.8026, 0.776], ["O", 0.2652, 0.2821, 0.4812], ["O", 0.2497, 0.4646, 0.0905], ["N", 0.6734, 0.2199, 0.9637]]}, "run_times": ["r²SCAN and HSE06 on the channel's crystal in our DFT code (4 atoms): 11 s on 16 vCPUs (Intel Xeon).", "melt, quench and vibrations of the glass with PET-MAD, 6 runs (113 atoms): 1,363 to 2,914 s each on 4 vCPUs (AMD EPYC, Intel Xeon).", "r²SCAN relaxation of the glass in our DFT code, 6 runs (113 atoms): 298 to 844 s each on 16 vCPUs (Intel Xeon).", "levels of the glass in our DFT code, once with HSE06 and twice with dielectric-dependent PBE0, 6 runs (113 atoms): 553 to 2,884 s each on 16 vCPUs (AMD EPYC, Intel Xeon).", "melt and quench of the insulator on the channel with PET-MAD, 10 runs (289 atoms): 1,116 to 4,372 s each on 16 vCPUs (AMD EPYC).", "r²SCAN relaxation of the stack in our DFT code, 10 runs (379 atoms): 285 to 872 s each on 16 vCPUs (AMD EPYC, Intel Xeon)."]}